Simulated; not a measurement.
{"formula": "GeTe", "space_group": "R3m", "property": "the elastic constants, and the bulk, shear and Young's moduli", "method": {"name": "small strains, starting from the crystal as relaxed in PBE", "program": "our DFT code", "run_in": "PBE", "as_run": ["Our DFT code strained the relaxed crystal, in PBE."], "by_quantity": ["bulk modulus: PBE, Hill's mean"], "in_general": "The cell is strained slightly along each independent direction, its atoms are relaxed, and the elastic constants are read from the stresses, in the ground state's own method and magnetic order. The moduli are Hill's means for a dense polycrystal at 0 K. They say how a perfect crystal gives at first, and nothing of when it yields or breaks. Our DFT code, VASP or ABINIT gives the forces and stresses, and our own scripts fit the constants to them. Outside our DFT code they also relax the atoms, and they correct VASP's stress for its cutoff."}, "notes": ["Our DFT code strained the relaxed crystal, in PBE."], "caution": "Some of these results are doubtful; see the notes after them.", "structure": {"cell": {"a": 4.226, "c": 10.923}, "sites": [["Ge", "3a", 0, 0, 0], ["Te", "3a", 0, 0, 0.4683]], "relaxed_in": "PBE", "starting_structure": "a calculated one from the Materials Project"}, "values": {"bulk_modulus_in_GPa": 32, "shear_modulus_in_GPa": 23, "Young's_modulus_in_GPa": 57}, "notes_on_the_results": {"notes": ["Elastic constants in GPa (atoms relaxed under strains of about 1%, x along a and y in the plane of a and b): C₁₁ = 86.7, C₁₂ = 17.1, C₁₃ = 17.7, C₃₃ = 34.8, C₄₄ = 25.2, C₁₄ = −15.1.", "A polycrystal, by Hill's mean: bulk modulus 32.0 GPa, shear modulus 23.5 GPa, Young's modulus 56.6 GPa, Poisson's ratio 0.20. The crystal is so anisotropic that the mean is only a rough guide, since Reuss's and Voigt's bounds put the shear modulus between 19.6 and 27.4 GPa."]}, "run_times": {"this_calculation": ["Our DFT code, PBE relaxation in a fixed cell for the elastic constants, 5 runs (2 atoms, 1,024 k-points): from 6 s (3 steps) to 12 s (4 steps) on 4 vCPUs (AMD EPYC), summing to 49 s."]}}